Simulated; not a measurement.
{"formula": "Hf2FePdSb2", "space_group": "I-42d", "property": "effective masses", "method": {"name": "r²SCAN without spin–orbit coupling or phonons, as the bare bands' conductivity masses, averaged over each edge's carriers at 300 K", "program": "The DFT code and BoltzTraP2 26.3.1", "known_error": "We have no test on the edges of a gap that may lie between d levels, whose masses depend strongly on the functional."}, "notes": ["A carrier's mass is the harmonic mean over directions.", "The distance to the next band is the least at one k-point, among the states within 0.1 eV of the edge.", "Coordinates of k are in the reciprocal axes of the conventional cell."], "caution": "The crystal's structure or ground state is in some doubt; see the notes after the results.", "structure": {"cell": {"a": 6.207, "c": 12.28}, "sites": [["Hf", "8d", 0.2379, 0.25, 0.125], ["Fe", "4a", 0, 0, 0], ["Pd", "4b", 0, 0, 0.5], ["Sb", "8d", 0.7655, 0.25, 0.125]], "relaxed_in": "r²SCAN", "starting_structure": "a calculated one from the Open Quantum Materials Database"}, "values": {"electron_mass_mₑ": 1.1, "electron_masses_by_direction_mₑ": {"in the ab plane": 0.99, "along c": 1.4}, "electron_density_of_states_mass_mₑ": 1.6, "effective_density_of_conduction_states_at_300_K_per_cm3": 5e+19, "conduction_bottom_at": "near k = (0, 0, 0.8)", "distance_to_the_next_conduction_band_eV": 0.0, "hole_mass_mₑ": 1.7, "hole_masses_by_direction_mₑ": {"in the ab plane": 1.3, "along c": 4.4}, "hole_density_of_states_mass_mₑ": 5.2, "effective_density_of_valence_states_at_300_K_per_cm3": 2.9e+20, "valence_top_at": "Γ", "distance_to_the_next_valence_band_eV": 0.0}, "ground_state": {"method": "r²SCAN", "program": "dft", "energy_above_hull_meV_per_atom": 0, "magnetic_order": "none"}, "notes_on_the_results": {"notes": ["The remaining notes are on the crystal's structure and ground state.", "Without spin–orbit coupling, a narrow gap in r²SCAN of a compound of Sb, Te, Hg or Tl can be too wide as well as too narrow."]}, "run_times": {"this_property": ["r²SCAN single point with band energies, 2 runs (12 atoms, 36 k-points): 29 s (bands at 30 k-points) and 31 s (bands at 37 k-points) on 4 vCPUs (AMD EPYC).", "r²SCAN single point with band energies, 4 runs (12 atoms, 36 k-points): from 38 s (bands at 189 k-points) to 51 s (bands at 320 k-points) on 16 vCPUs (AMD EPYC), summing to 2.8 min.", "BoltzTraP2, band interpolation and Boltzmann transport (12 atoms, 9 bands, 463 irreducible k-points): 17 s on 4 vCPUs (AMD EPYC).", "Together these used 49 vCPU-minutes."]}}